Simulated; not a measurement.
{"formula": "TiCoAl2", "space_group": "P4/mmm", "property": "Bader charges", "method": {"name": "r²SCAN, with Bader's analysis of the density", "program": "our DFT code", "known_error": "In our tests on over 100 crystals, our DFT code's and VASP's mean charges of an element differed by 0.01 e in the median, and by about 0.3 e at most, in perchlorates, where our DFT code's match a calculation with all the electrons."}, "notes": ["A Bader charge is not an oxidation state: in a salt it's usually smaller, and in an alloy it also counts how the atoms share the space.", "Our own script averages the atoms' charges, and gives any maximum of the density on a bond between two like atoms of a non-metal or metalloid to those atoms.", "Electrons between the atoms, as in an electride, count as an atom's unless the density has a maximum there.", "The remaining notes are on the crystal's structure and ground state.", "r²SCAN puts the magnetic metals Cr, Fe and Co too low in energy beside many of their compounds, so one that has been made can seem unstable, most of all where that element is among its competing phases.", "r²SCAN can give a metal moments that are too large, or that the real one lacks, and can choose the wrong order."], "caution": "The crystal's structure or ground state is in some doubt; see the notes after the results.", "values": {"mean_charges_e": {"Ti": 0.76, "Co": -2.42, "Al": 0.83}, "mean_basin_volumes_Å3": {"Ti": 13.1, "Co": 20.1, "Al": 11.0}}, "structure": {"cell": {"a": 2.837, "c": 6.85}, "sites": [["Ti", "1a", 0, 0, 0], ["Co", "1b", 0, 0, 0.5], ["Al", "2h", 0.5, 0.5, 0.2938]], "relaxed_in": "r²SCAN", "starting_structure": "a calculated one from the Alexandria database"}, "ground_state": {"method": "r²SCAN", "program": "our DFT code", "energy_above_hull_meV_per_atom": 51, "magnetic_order": "antiferromagnetic", "kind_of_order_is_decided_in_this_method": false}, "notes_on_the_results": {"notes": ["The remaining notes are on the crystal's structure and ground state.", "The magnetic order is undecided, since the lowest states are too close to rank with confidence.", "In its magnetic order, a distortion strains the crystal by up to 0.9%, which is averaged out in the structure that is given."]}, "run_times": {"this_property": ["Our DFT code, r²SCAN single point with Bader charges (8 atoms, 2,304 k-points, spin-polarised): 4.9 min on 16 vCPUs (AMD EPYC)."]}}